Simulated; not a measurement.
{"formula": "Mg2In", "space_group": "Immm", "property": "Bader charges", "method": {"name": "r²SCAN, with Bader's analysis of the density", "program": "our DFT code", "known_error": "In our tests on over 100 crystals, our DFT code's and VASP's mean charges of an element differed by 0.01 e in the median, and by about 0.3 e at most, in perchlorates, where our DFT code's match a calculation with all the electrons."}, "notes": ["A Bader charge is not an oxidation state: in a salt it's usually smaller, and in an alloy it also counts how the atoms share the space.", "Our own script averages the atoms' charges, and gives any maximum of the density on a bond between two like atoms of a non-metal or metalloid to those atoms.", "Electrons between the atoms, as in an electride, count as an atom's unless the density has a maximum there."], "values": {"mean_charges_e": {"Mg": 1.24, "In": -2.48}, "mean_basin_volumes_Å3": {"Mg": 10.1, "In": 47.6}}, "structure": {"cell": {"a": 3.253, "b": 4.452, "c": 9.351}, "sites": [["Mg", "4i", 0, 0, 0.335], ["In", "2a", 0, 0, 0]], "relaxed_in": "r²SCAN", "starting_structure": "a calculated one from the Alexandria database"}, "ground_state": {"method": "r²SCAN", "program": "our DFT code", "energy_above_hull_meV_per_atom": 21, "magnetic_order": "none"}, "notes_on_the_results": {"notes": ["The remaining notes are on the crystal's structure and ground state.", "The crystal's relaxation began in space group C2/m with 3 atoms in the primitive cell, and ended within 0.03 Å of the higher symmetry of space group Immm.", "The crystal lies 21 meV per atom above another structure of this formula, one from the Materials Project in space group P-62m."]}, "run_times": {"this_property": ["Our DFT code, r²SCAN single point with Bader charges (3 atoms, 3,087 k-points): 15 s on 4 vCPUs (AMD EPYC)."]}}